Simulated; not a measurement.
{"series": "Guests making the same hops into vacancies of amorphous Ru₇₂B₂₈, in which only the guest changes", "guest": "Pd", "host": "amorphous Ru₇₂B₂₈", "what": "One Pd atom on a site of Ru, hopping into a vacancy of that site's element beside it. A real glass needn't diffuse by vacancies, which can close up, above all when it's warm.", "method": "Plane-wave PAW DFT in our DFT code, in neutral cells at the host's own lattice, with a Gaussian smearing of 0.1 eV and no vibrational terms. r²SCAN relaxed the atoms to about 0.025 eV/Å, and ran climbing-image elastic bands to 0.06, at the one k-point (¼, ¼, ¼) and without the program's default test that a top has only one unstable direction. Its energies are single points with a search for lower electronic states, on a shifted 2×2×2 mesh, with a smooth cutoff centred on 510 eV, and are extrapolated to no smearing. PBEsol and RPBE have the same structures, scaled to the host's volume in that functional, with no relaxation or search of their own, so a very low barrier can come out negative. They start from r²SCAN's state, or for a foreign guest from V to Ni afresh, with a moment on it.", "search": "The learned potential PET-MAD-S 1.6 tried 24 random vacancies, each with up to three of its nearest like atoms. 24 stayed open at both ends of a hop with a barrier, and each took its easiest such hop. r²SCAN ran 12 of them for the host's own atom, and these are among those that it confirmed. So they aren't a fair sample of all its sites, and probably favour that atom over a guest. A guest starts from that atom's band. The potential also relaxed three bowed paths for it, and r²SCAN ran the lowest that went another way, if that was about as low. Other neighbours' hops, and the vacancy's way back round the guest, weren't tried.", "definitions": "The substitution energy is that of exchanging a host atom for the guest, with both elements as reservoirs. It and the binding count from any lower state to which the host relaxed once its atom was put back (host_settled_by_eV). A vacancy's formation energy is against its own element too. The binding is positive where the guest makes the vacancy cheaper to form. The barrier is the path's top over its start. The activation over the host's own atom is the guest's barrier, less that atom's on the same hop and less the binding. An element's reference is its crystal, relaxed in each functional: face-centred cubic Pd (μB an atom: 0.4 in r²SCAN, 0.2 in PBEsol, 0.4 in RPBE, though the real metal is no magnet); hexagonal close-packed Ru. A rate is (kT/h) exp(−barrier/kT), with that prefactor assumed, for a guest that is already at the start. It ignores the hop back, and so is no rate of diffusion. Neighbours lie within 0.45 Å of the sum of the two covalent radii. Charges and volumes are Bader's, and are null where the program warned of unstable basins at or beside the guest, and for Be, whose charges proved erratic. Moments are Hirshfeld's, and in a host that is otherwise no magnet a small one on the cell alone may be an artefact. atoms_near lists those within 3.6 Å of the guest, by their x, y and z from it in Å. band is at the one k-point, and gives each image's distance of the guest from its start in Å, and its energy in eV. Of the other bands, an unfinished one was usually stopped as too high, so its top is no saddle, and one to no well ends under 0.05 eV below its top. band's_warnings are the program's own codes. estimated_change_at_a_relaxed_volume_eV comes from the pressures and the bulk modulus, and isn't included in any value.", "lab_check": "This missed its check. In 16 cases in Pd–Cu–Si and Fe–Ni–B glasses, changes between guests in the main method's mean activation over the host's own atom were set against those in measured activation energies of diffusion (as tabulated by Faupel et al., Rev. Mod. Phys., 2003). They were off by a mean of 0.92 eV, or 105% of their measured size, and 20 of the 45 over 0.3 eV had the right sign. No barrier, binding, substitution energy or vacancy's energy was checked by itself.", "known_errors": "Sites differ, and one guest's barriers in one host scatter by a median 60% of their mean. A missed path leaves a barrier too high. Twice as many bowed paths from another seed moved 48 barriers by a mean of 0.000 eV (0.0% of their mean size). Going from the one k-point to the mesh moved 1309 barriers of voids and vacancies by a mean of 0.05 eV (5% of their mean size), and a 3×3×3 mesh then moved 16 voids' barriers by a mean of 0.02 eV (1% of their mean size). VASP's r²SCAN, on the same structures, differed from 23 barriers by a mean of 0.005 eV (0.5% of their mean size). The test of a top's order left 13 voids' barriers unchanged, 12 of them in metallic glasses. Three more, in trial cells of nitrides, gave no comparison, as the repeat found a lower start. No larger cell was tried.", "the_host": {"cells": "3 periodic cells with no surface, chosen from four or five for a low energy and no strong Bragg peak, though so small a cell can be partly ordered or demixed. Learned potentials quenched them from the melt (NEP89, under 1 GPa, at about 10, 40 and 600 K/ps). The learned PET-MAD-S 1.6 annealed each briefly and kept whichever of 270 or more local disturbances, swaps of unlike atoms among them, lowered it, and r²SCAN relaxed it to about zero stress. Such a glass can still settle further, and a deposited film can be more porous, less pure or crystalline.", "atoms_in_a_cell": {"B": 30, "Ru": 78}, "in_r²SCAN_without_spin": {"density_g_cm3": 10.73, "one_cell's_rough_bulk_modulus_GPa": 310, "states_at_the_Fermi_level_per_eV_and_atom": 0.76, "mean_Bader_charges_e": {"B": -0.12, "Ru": 0.05}}}, "over_the_hops": {"on_Ru_sites": {"substitution_energy_eV": {"count": 4, "mean": {"r²SCAN": 0.37, "PBEsol": 0.27, "RPBE": 0.35}, "r²SCAN's_range": [0.16], "r²SCAN's_standard_error": 0.15, "methods'_agreement_beyond_0.05_eV": {"on_each_member's_sign": {"agree": 4, "disagree": 0}, "on_each_pair's_order": {"agree": 4, "disagree": 0, "too_close_to_tell": 2}}}, "binding_to_the_vacancy_eV": {"count": 3, "mean": {"r²SCAN": 0.37, "PBEsol": 0.35, "RPBE": 0.36}, "r²SCAN's_range": [0.24], "r²SCAN's_standard_error": 0.08, "methods'_agreement_beyond_0.05_eV": {"on_each_member's_sign": {"agree": 3, "disagree": 0}, "on_each_pair's_order": {"agree": 2, "disagree": 0, "too_close_to_tell": 1}}}, "barrier_eV": {"count": 3, "mean": {"r²SCAN": 0.56, "PBEsol": 0.59, "RPBE": 0.51}, "r²SCAN's_range": [0.19, 1.09], "r²SCAN's_standard_error": 0.27, "methods'_agreement_beyond_0.05_eV": {"on_each_member's_sign": {"agree": 3, "disagree": 0}, "on_each_pair's_order": {"agree": 3, "disagree": 0}}}, "activation_over_the_host's_own_atom_eV": {"count": 3, "mean": {"r²SCAN": -0.68, "PBEsol": -0.64, "RPBE": -0.65}, "r²SCAN's_range": [-0.21], "r²SCAN's_standard_error": 0.27, "methods'_agreement_beyond_0.05_eV": {"on_each_member's_sign": {"agree": 3, "disagree": 0}, "on_each_pair's_order": {"agree": 3, "disagree": 0}}}}}, "hops": [{"hop": 1, "cell": 1, "between_sites_of": "Ru", "no_barrier": "The guest hardly rests at its start, as its path rises by under 0.05 eV, on the band or in the single points.", "no_binding": "The pair falls from its start with hardly any barrier, so that is no resting place.", "substitution_energy_eV": {"r²SCAN": 0.29, "PBEsol": 0.18, "RPBE": 0.29}, "barrier_of_the_host's_own_atom_eV": {"PBEsol": 0.41, "RPBE": 0.45}, "vacancy's_formation_energy_with_no_guest_eV": {"r²SCAN": 1.32, "PBEsol": 1.59, "RPBE": 1.26}, "in_r²SCAN": {"with_no_vacancy": {"distance_from_the_site_Å": 0.2, "neighbours": {"B": {"count": 3, "shortest_Å": 2.06, "mean_Å": 2.22}, "Ru": {"count": 9, "shortest_Å": 2.66, "mean_Å": 2.78}}, "charge_e": -0.27, "volume_Å³": 14.1, "moment_μB": 0.0}, "at_the_start": {"neighbours": {"B": {"count": 3, "shortest_Å": 2.09, "mean_Å": 2.22}, "Ru": {"count": 9, "shortest_Å": 2.71, "mean_Å": 2.91}}, "charge_e": -0.17, "volume_Å³": 16.2, "moment_μB": 0.0, "atoms_near": "B 1.18 1.08 1.34; B -0.83 1.85 -1.06; B -0.29 -2.19 0.63; Ru -1.64 -1.96 -0.90; Ru 1.26 2.43 -0.42; Ru -0.03 0.68 -2.69; Ru -0.37 0.39 2.78; Ru -2.60 0.54 -1.06; Ru -2.13 -1.10 1.64; Ru 1.89 -1.12 2.08; Ru -1.95 2.06 1.39; Ru 3.07 0.79 0.27; Ru 0.16 -2.08 -2.73; B 1.10 -3.20 1.18"}}}, {"hop": 2, "cell": 1, "between_sites_of": "Ru", "barrier_eV": {"r²SCAN": 0.19, "PBEsol": 0.28, "RPBE": 0.13}, "end_over_start_eV": {"r²SCAN": -0.25, "PBEsol": -0.25, "RPBE": -0.29}, "substitution_energy_eV": {"r²SCAN": 0.22, "PBEsol": 0.2, "RPBE": 0.19}, "binding_to_the_vacancy_eV": {"r²SCAN": 0.33, "PBEsol": 0.38, "RPBE": 0.3}, "activation_over_the_host's_own_atom_eV": {"r²SCAN": -0.7, "PBEsol": -0.67, "RPBE": -0.63}, "barrier_of_the_host's_own_atom_eV": {"r²SCAN": 0.56, "PBEsol": 0.57, "RPBE": 0.46}, "vacancy's_formation_energy_with_no_guest_eV": {"r²SCAN": 1.85, "PBEsol": 2.08, "RPBE": 1.79}, "log10_of_the_hop's_rate_per_s": {"100 °C": {"r²SCAN": 10.4, "PBEsol": 9.1, "RPBE": 11.1, "spread": 2.0}, "400 °C": {"r²SCAN": 11.7, "PBEsol": 11.0, "RPBE": 12.2, "spread": 1.2}}, "in_r²SCAN": {"with_no_vacancy": {"distance_from_the_site_Å": 0.2, "neighbours": {"B": {"count": 2, "shortest_Å": 2.25, "mean_Å": 2.28}, "Ru": {"count": 10, "shortest_Å": 2.58, "mean_Å": 2.77}}, "charge_e": -0.24, "volume_Å³": 14.3, "moment_μB": 0.0}, "at_the_start": {"neighbours": {"B": {"count": 2, "shortest_Å": 2.21, "mean_Å": 2.24}, "Ru": {"count": 8, "shortest_Å": 2.59, "mean_Å": 2.76}}, "charge_e": -0.19, "volume_Å³": 15.6, "moment_μB": 0.0, "atoms_near": "B -0.90 -1.70 -1.09; B -1.56 -0.13 -1.64; Ru 2.21 1.25 -0.51; Ru 0.19 -1.34 2.30; Ru 0.37 -0.53 -2.62; Ru -1.96 1.73 -0.72; Ru -1.79 0.65 1.95; Ru 1.39 1.38 1.95; Ru -2.69 -1.09 -0.05; Ru -0.15 2.94 0.44; B 2.80 -0.36 0.95; Ru 0.40 2.44 -2.27; B 2.33 -0.99 -2.20; B 2.20 -1.91 1.83; Ru -1.22 -3.18 0.50; B -0.25 0.57 3.46"}, "at_the_top": {"neighbours": {"B": {"count": 1, "shortest_Å": 2.23, "mean_Å": 2.23}, "Ru": {"count": 8, "shortest_Å": 2.71, "mean_Å": 2.89}}, "charge_e": -0.08, "volume_Å³": 16.2, "moment_μB": 0.0, "atoms_near": "B -1.22 -1.25 -1.39; B 2.57 0.19 0.81; Ru -0.39 -0.84 2.55; Ru 1.96 1.79 -0.66; B -1.93 0.26 -1.96; Ru 0.14 -0.04 -2.77; B 1.81 -1.27 1.72; Ru 1.21 1.88 1.81; Ru -1.98 1.19 1.74; Ru -2.87 -0.57 -0.20; Ru -1.46 -2.65 0.42; B 2.08 -0.53 -2.25; Ru -2.10 2.13 -0.94; Ru -0.34 3.29 0.28; Ru 0.14 -2.73 -1.96; Ru 2.87 -2.00 0.04; B -0.39 1.21 3.26; Ru 0.80 -3.08 1.48"}, "moving_most_across_the_top": "the guest", "at_the_end": {"neighbours": {"B": {"count": 5, "shortest_Å": 2.21, "mean_Å": 2.3}, "Ru": {"count": 9, "shortest_Å": 2.75, "mean_Å": 2.87}}, "charge_e": -0.11, "volume_Å³": 14.6, "moment_μB": 0.0}, "jump_Å": 2.15, "neighbours_left_behind": 6, "other_atoms_that_moved_over_1_Å": [], "band": [[0.0, 0.0], [0.1, 0.06], [0.2, 0.14], [0.6, 0.16], [0.9, 0.11], [1.4, 0.09], [1.6, 0.1], [1.8, 0.03], [1.9, -0.11], [2.1, -0.23], [2.1, -0.31]], "moved_with_spin": false, "rise_in_the_cell's_pressure_from_start_to_top_GPa": 0.31, "estimated_change_at_a_relaxed_volume_eV": {"barrier": 0.01}}}, {"hop": 3, "cell": 2, "between_sites_of": "Ru", "barrier_eV": {"r²SCAN": 0.4, "PBEsol": 0.4, "RPBE": 0.36}, "end_over_start_eV": {"r²SCAN": 0.01, "PBEsol": -0.02, "RPBE": -0.03}, "substitution_energy_eV": {"r²SCAN": 0.16, "PBEsol": 0.06, "RPBE": 0.16}, "binding_to_the_vacancy_eV": {"r²SCAN": 0.24, "PBEsol": 0.24, "RPBE": 0.23}, "activation_over_the_host's_own_atom_eV": {"r²SCAN": -0.21, "PBEsol": -0.19, "RPBE": -0.22}, "barrier_of_the_host's_own_atom_eV": {"r²SCAN": 0.37, "PBEsol": 0.34, "RPBE": 0.35}, "vacancy's_formation_energy_with_no_guest_eV": {"r²SCAN": 1.36, "PBEsol": 1.6, "RPBE": 1.32}, "log10_of_the_hop's_rate_per_s": {"100 °C": {"r²SCAN": 7.5, "PBEsol": 7.5, "RPBE": 8.0, "spread": 0.5}, "400 °C": {"r²SCAN": 10.1, "PBEsol": 10.2, "RPBE": 10.4, "spread": 0.3}}, "in_r²SCAN": {"with_no_vacancy": {"distance_from_the_site_Å": 0.0, "neighbours": {"B": {"count": 1, "shortest_Å": 2.24, "mean_Å": 2.24}, "Ru": {"count": 10, "shortest_Å": 2.55, "mean_Å": 2.68}}, "charge_e": -0.24, "volume_Å³": 13.8, "moment_μB": 0.0}, "at_the_start": {"neighbours": {"B": {"count": 1, "shortest_Å": 2.19, "mean_Å": 2.19}, "Ru": {"count": 9, "shortest_Å": 2.58, "mean_Å": 2.72}}, "charge_e": -0.19, "volume_Å³": 15.1, "moment_μB": 0.0, "atoms_near": "B -1.85 0.68 -0.96; Ru 1.56 -0.74 1.93; Ru -0.38 -2.36 1.12; Ru 2.10 0.25 -1.62; Ru -0.27 1.93 -1.82; Ru 1.59 -2.16 -0.49; Ru 2.10 1.66 0.53; Ru -1.69 2.06 0.65; Ru -2.59 -0.55 0.82; Ru 0.41 1.63 2.38; B 0.10 0.08 -3.00; B -2.69 -0.82 -1.31; B -1.84 0.90 2.35; Ru -0.80 -0.61 3.27"}, "at_the_top": {"neighbours": {"B": {"count": 3, "shortest_Å": 2.14, "mean_Å": 2.3}, "Ru": {"count": 9, "shortest_Å": 2.6, "mean_Å": 2.88}}, "charge_e": -0.12, "volume_Å³": 15.5, "moment_μB": 0.0, "atoms_near": "B -1.55 1.43 -0.36; B -2.27 -0.25 -0.58; B 0.55 0.59 -2.27; Ru -0.04 -1.83 1.85; Ru 2.04 -1.65 0.26; Ru -2.22 -0.05 1.59; Ru 2.47 0.78 -0.90; Ru 0.18 2.49 -1.12; Ru -1.67 0.83 -2.39; Ru 1.82 -0.13 2.48; Ru -1.22 2.54 1.34; B -0.29 -0.80 -3.07; Ru -0.10 -3.26 -0.33; Ru 1.83 -1.16 -2.51; Ru -2.43 -2.40 0.47; Ru 2.49 2.21 1.25"}, "moving_most_across_the_top": "the guest", "at_the_end": {"neighbours": {"B": {"count": 4, "shortest_Å": 2.21, "mean_Å": 2.26}, "Ru": {"count": 11, "shortest_Å": 2.72, "mean_Å": 2.93}}, "charge_e": -0.11, "volume_Å³": 14.8, "moment_μB": 0.0}, "jump_Å": 2.01, "neighbours_left_behind": 4, "other_atoms_that_moved_over_1_Å": [], "band": [[0.0, 0.0], [0.1, 0.02], [0.3, 0.14], [0.7, 0.36], [1.0, 0.42], [1.4, 0.26], [1.9, 0.07], [2.0, 0.05]], "moved_with_spin": false, "rise_in_the_cell's_pressure_from_start_to_top_GPa": -0.09, "estimated_change_at_a_relaxed_volume_eV": {"barrier": 0.0}}}, {"hop": 4, "cell": 3, "between_sites_of": "Ru", "doubts": ["Some of these results are doubtful; see the notes after them."], "barrier_eV": {"r²SCAN": 1.09, "PBEsol": 1.1, "RPBE": 1.02}, "end_over_start_eV": {"r²SCAN": 0.15, "PBEsol": 0.07, "RPBE": 0.15}, "binding_to_the_vacancy_eV": {"PBEsol": 0.42, "RPBE": 0.55}, "activation_over_the_host's_own_atom_eV": {"PBEsol": -1.06, "RPBE": -1.09}, "barrier_of_the_host's_own_atom_eV": {"r²SCAN": 1.7, "PBEsol": 1.74, "RPBE": 1.56}, "vacancy's_formation_energy_with_no_guest_eV": {"r²SCAN": 1.11, "PBEsol": 1.45, "RPBE": 1.13}, "log10_of_the_hop's_rate_per_s": {"100 °C": {"r²SCAN": -1.8, "PBEsol": -1.9, "RPBE": -0.9, "spread": 1.0}, "400 °C": {"r²SCAN": 5.0, "PBEsol": 4.9, "RPBE": 5.5, "spread": 0.6}}, "in_r²SCAN": {"with_no_vacancy": {"distance_from_the_site_Å": 0.1, "neighbours": {"B": {"count": 4, "shortest_Å": 2.17, "mean_Å": 2.29}, "Ru": {"count": 9, "shortest_Å": 2.59, "mean_Å": 2.74}}, "charge_e": -0.21, "volume_Å³": 13.3, "moment_μB": 0.0}, "at_the_start": {"neighbours": {"B": {"count": 3, "shortest_Å": 2.11, "mean_Å": 2.21}, "Ru": {"count": 9, "shortest_Å": 2.54, "mean_Å": 2.81}}, "charge_e": -0.2, "volume_Å³": 14.9, "moment_μB": 0.0, "atoms_near": "B -0.99 0.67 -1.75; B 1.63 1.22 0.82; B 0.10 -1.40 1.86; Ru -1.94 -0.65 1.51; Ru 0.48 2.16 -1.43; Ru 1.27 -2.05 -1.25; Ru 2.22 -0.74 1.42; Ru -2.40 -1.04 -1.10; Ru -0.79 -2.73 0.31; Ru 2.61 0.64 -0.98; Ru -0.12 2.54 1.50; B 1.70 -0.51 -2.55; Ru -0.10 0.34 3.15; B -1.52 2.42 -2.02"}, "at_the_top": {"neighbours": {"B": {"count": 3, "shortest_Å": 2.11, "mean_Å": 2.26}, "Ru": {"count": 7, "shortest_Å": 2.52, "mean_Å": 2.86}}, "charge_e": -0.12, "volume_Å³": 15.9, "moment_μB": 0.0, "atoms_near": "B 0.38 0.02 -2.07; B -0.53 1.49 -1.62; B 2.23 0.41 0.79; Ru -1.00 -1.57 1.69; Ru 1.67 1.55 -1.25; Ru 0.86 1.83 1.74; Ru -1.57 -1.97 -0.92; B 1.07 -2.12 1.77; Ru -1.56 0.73 2.55; Ru -0.09 3.17 -0.37; Ru -1.67 0.01 -2.82; B -2.96 1.20 0.73; Ru 0.87 -0.44 3.28"}, "moving_most_across_the_top": "the guest", "at_the_end": {"neighbours": {"B": {"count": 3, "shortest_Å": 2.17, "mean_Å": 2.21}, "Ru": {"count": 11, "shortest_Å": 2.64, "mean_Å": 2.87}}, "charge_e": -0.18, "volume_Å³": 14.6, "moment_μB": 0.0}, "jump_Å": 2.48, "neighbours_left_behind": 7, "other_atoms_that_moved_over_1_Å": ["B 1.1"], "band": [[0.0, 0.0], [0.2, 0.13], [0.6, 0.77], [1.3, 1.07], [1.8, 0.83], [2.1, 0.48], [2.4, 0.27], [2.5, 0.19], [2.5, 0.22], [2.5, 0.33], [2.5, 0.19]], "moved_with_spin": false, "rise_in_the_cell's_pressure_from_start_to_top_GPa": 0.15, "estimated_change_at_a_relaxed_volume_eV": {"barrier": 0.0}}, "notes_on_the_results": {"doubts": ["At the start, a host atom lies over 1 Å from its place in the hop of the host's own atom."]}}], "run_times": ["r²SCAN relaxations and elastic bands in our DFT code, for a hop into a vacancy, 4 runs (107 atoms): 33 to 49 s each on one H200.", "searches for lower electronic states, and single points in r²SCAN, PBEsol and RPBE, in our DFT code, 4 runs (107 atoms): 2,518 to 3,201 s each on 16 vCPUs (AMD EPYC, Intel Xeon).", "a search for paths on the learned potential PET-MAD-S 1.6, 4 runs (107 atoms): 250 to 971 s each on 4 vCPUs (AMD EPYC).", "r²SCAN relaxations and elastic bands in our DFT code, for a hop into a vacancy, 4 runs (107 atoms): 33 to 44 s each on one H100.", "searches for lower electronic states, and single points in r²SCAN, PBEsol and RPBE, in our DFT code, 10 runs (107 to 108 atoms): 31 to 109 s each on one H100.", "r²SCAN relaxations in our DFT code, of a guest on the host's site, 4 runs (108 atoms): 106 to 241 s each on 8 vCPUs (AMD EPYC 9755, Intel Xeon 6975P-C).", "r²SCAN relaxation of an element's crystal in our DFT code, 2 runs (1 to 2 atoms): 9 to 12 s each on 8 vCPUs (AMD EPYC).", "PBEsol relaxation of an element's crystal in our DFT code, 2 runs (1 to 2 atoms): 9 s each on 8 vCPUs (AMD EPYC).", "RPBE relaxation of an element's crystal in our DFT code, 2 runs (1 to 2 atoms): 8 s each on 8 vCPUs (AMD EPYC).", "searches for lower electronic states, and single points in r²SCAN, PBEsol and RPBE, in our DFT code, 2 runs (108 atoms): 33 to 41 s each on one H200."]}